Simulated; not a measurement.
{"what": "The least recoil energy that knocks Al off a surface, as in sputtering and in the ion step of plasma atomic layer etching", "surface": "bare Al(111), then modified (added F: 18 in the cell, or 21.8 per nm²)", "kick": "It's given to the Al atom, along the outward normal.", "series": "Other records change the material, its ending, the modifier, its coverage, the kicked atoms or the angle.", "method": "Born–Oppenheimer molecular dynamics in plane-wave PAW DFT, with r²SCAN in VASP, a cutoff of 400 eV and no dipole correction. It has a shifted 2×2 mesh, Gaussian smearing of 0.2 eV, whose free energy it follows, and the PAW files Al and F.", "search": "The kicked atoms are given one common velocity, and the rest start still, at 0 K. Velocity Verlet moves them on VASP's forces, with no thermostat and a time step that keeps each move under about 0.1 Å. As bonds stretch, the electrons are solved again from spin-polarised starts, and a lower state is taken. A trial near the threshold then goes back to about where that state became the lower. The energy that it still gains is added to the outward motion of the kicked atoms and their ligands. A trial ends once the leading atom has turned back, or has come clear, with whatever it carries, by 2.5 Å more than the covalent radii's sum and at least 4 Å, or by 0.8 Å less once it's over the whole slab and pulled by under 0.2 eV/Å. One that does neither in 1.6 ps or 700 steps, or that nears the slab's next image, counts as not leaving. One that is clear counts as leaving if it has energy to spare. That is its kinetic energy along the normal, less the binding that remains and the numerical drift of the total energy, of which a hot molecule, or one with atoms that weren't kicked, is charged only its rise's share. The binding comes from the slab and the fragment calculated apart, each neutral and as it stands. Kicks are tried until one that takes it off and one that doesn't lie within 6%. That assumes that a stronger kick never does less, which can fail where the atom runs into others or can take them with it. Where that seemed likely, a weaker kick was tried too.", "limits": "This is one site and one direction, and counts only the first flight. What leaves is taken to be neutral, and the electrons stay in their lowest state that was found. Their total spin is free to change, which a real flight may be too quick for, and would then cost more. There are no vibrations, which would spread the threshold, and no spin–orbit coupling, which would lower it for a heavy open-shell atom. It isn't the ion energy at which sputtering begins, since an ion passes on only part of its energy, and that has to be turned outwards.", "check_against_measurements": "Three thresholds in r²SCAN were checked against electron-beam damage. A threshold's largest part is the energy to free an atom, which was checked by 24 elements' cohesive energies, without zero-point or spin–orbit terms. In r²SCAN those are a mean of 0.36 eV (6%) off, and the differences between elements 0.51 eV (25%), of which 94% have the right sign. The three thresholds meet the marks that were set beforehand, but those differences miss theirs, of 20%, so a comparison between elemental solids is rough. Al's own cohesive energy is 3.61 eV, 6.5% over the measured one (Kittel, 2005). Its bonds to other elements weren't checked.", "slab": "Al₆₀F₁₈, over 83 Å². The slab was cut from the bulk crystal, with 5 atomic layers. The lowest 2 are held at the bulk's places. The modified layer is the lowest, in r²SCAN+rVV10 in our DFT code, of those that learned potentials proposed after 19,866 trial structures. A plasma leaves a layer that is less ordered, and often thicker. Its lattice is r²SCAN+rVV10's, from our DFT code. Its free atoms were relaxed in r²SCAN in VASP, to a largest force of 0.04 eV/Å.", "threshold_in_r²SCAN": {"eV": 14.0, "between_eV": [13.67, 14.42], "found": "as the middle of those two kicks, to within 2.7%", "the_Al_leaves_just_above_it_as": "Al", "ratio_to_the_frozen_removal_energy": 0.92}, "the_kicked_atoms": {"about": "In r²SCAN, before the kick. Bonds are judged by distance, up to 1.25 times the covalent radii's sum, but none is counted between a compound's cations, and only one for an H on a non-metal. Bader's charges scatter by about 0.1 e between like atoms.", "kicked_mass_Da": 27.0, "depth_of_the_Al_under_the_highest_atom_Å": 1.01, "bonds_to_the_rest_Å": {"Al–Al": [2.79, 2.8, 2.81], "Al–F": [1.8, 1.81, 1.81, 1.81, 1.81, 1.82]}, "in_the_way": "Going straight, a kicked Al would pass 1.50 Å from F 77. They're 1.81 Å apart at rest, and their covalent radii sum to 1.78. So it probably has to squeeze past, and the threshold may not be a measure of its bonds alone.", "Bader_charges_e": {"the_kicked_Al": 2.55, "mean_of_the_atoms_that_hold_it": {"Al": 2.34, "F": -0.87}}}, "frozen_removal_energy": {"about": "The energy to take the kicked atoms far away with every atom frozen, theirs and the slab's, as single points on the r²SCAN structure. The slab and the free atoms are each neutral, and each the lowest that a few starting spins led to. The other methods start from r²SCAN's electronic states, and only rVV10 has long-range dispersion. Nothing relaxes, so it's more than a desorption energy.", "eV": {"r²SCAN": 15.22, "r²SCAN+rVV10": 15.4, "PBEsol": 14.53, "RPBE": 12.96}, "the_methods": "agree that it costs energy", "spread_eV": 2.44, "spread_%_of_r²SCAN's": 16.0, "moments_in_r²SCAN_μB": {"free Al": 1, "the slab that is left": 0.66}, "note": "The slab that is left has 0.6 μB in PBEsol and 0.7 μB in RPBE."}, "trials_in_r²SCAN": [{"kick_eV": 13.67, "outcome": "the Al turned back", "after_fs": 290, "steps_calculated": 124, "highest_rise_Å": 6.26, "gained_by_changes_of_spin_state_eV": 0.11, "drift_of_the_total_energy_%_of_the_kick": -3.7}, {"kick_eV": 14.42, "outcome": "Al leaves", "after_fs": 155, "steps_calculated": 84, "highest_rise_Å": 6.87, "kinetic_energy_along_the_normal_eV": 0.79, "binding_that_remains_eV": 0.73, "spare_eV": 0.25, "gained_by_changes_of_spin_state_eV": 0.09, "drift_of_the_total_energy_%_of_the_kick": -1.4}, {"kick_eV": 21.61, "outcome": "Al leaves", "after_fs": 62, "steps_calculated": 72, "highest_rise_Å": 5.73, "kinetic_energy_along_the_normal_eV": 8.29, "binding_that_remains_eV": 0.84, "spare_eV": 7.55, "drift_of_the_total_energy_%_of_the_kick": -0.4}], "the_slowest_flight_that_left": {"about": "In r²SCAN, after the kick of 14.42 eV. The rise, the kinetic energy and the pull are along the normal, for the centre of mass of the kicked atoms with any ligands that hung on them, less any that have broken away. Their moment is that within the PAW spheres, which hold only part of it.", "columns": ["fs", "rise_Å", "kinetic_energy_eV", "the_cell's_potential_energy_eV", "pull_back_eV_per_Å", "moment_μB"], "rows": [[5.45, 0.54, 11.97, 2.35, 7.6, 0.0], [11.74, 1.07, 8.6, 4.47, 3.55, 0.0], [17.52, 1.52, 8.25, 4.11, 0.54, 0.19], [24.66, 2.05, 7.19, 5.49, 3.69, 0.27], [32.65, 2.58, 5.38, 6.93, 2.84, 0.1], [40.21, 3.03, 4.35, 6.92, 2.11, 0.0], [50.47, 3.56, 3.24, 7.83, 1.91, 0.0], [60.27, 4.0, 2.55, 8.25, 1.22, 0.0], [73.61, 4.54, 1.93, 9.8, 1.19, 0.0], [89.11, 5.07, 1.43, 9.14, 0.69, 0.07], [103.62, 5.51, 1.22, 9.51, 0.37, 0.1], [122.52, 6.04, 1.01, 10.02, 0.37, 0.08], [142.13, 6.55, 0.87, 9.98, 0.25, 0.1]], "hardest_pull_eV_per_Å": 7.62, "at_a_rise_of_Å": 0.63, "as_Al_comes_clear": {"angle_from_the_normal_deg": 8, "kinetic_energy_of_its_sideways_motion_eV": 0.02, "kinetic_energy_of_the_slab_eV": 4.07, "largest_move_of_an_atom_of_the_slab_Å": 2.02}}, "least_energy_of_a_particle_that_could_give_the_kick": {"about": "By the kinematics of one elastic head-on collision, from the r²SCAN threshold. They hold only for one direct hit from behind the atom, as by an electron that has crossed a thin foil, and aren't thresholds for a plasma's ions.", "an_ion_eV": {"He": 31.2, "Ne": 14.3, "Ar": 14.6, "Kr": 19.1, "Xe": 24.8}, "an_electron_keV": 151.0}, "tests_of_the_method": {"The frozen removal energy in r²SCAN on a shifted 4×4 mesh": {"eV": 15.17, "difference_eV": -0.05, "difference_%": -0.3}}, "structure": {"about": "In Å, with atoms counted from 0.", "cell": [[9.77, 0.0, 0.0], [-4.885, 8.461, 0.0], [0.0, 0.0, 26.6]], "symbols": ["Al", "Al", "Al", "Al", "Al", "Al", "Al", "Al", "Al", "Al", "Al", "Al", "Al", "Al", "Al", "Al", "Al", "Al", "Al", "Al", "Al", "Al", "Al", "Al", "Al", "Al", "Al", "Al", "Al", "Al", "Al", "Al", "Al", "Al", "Al", "Al", "Al", "Al", "Al", "Al", "Al", "Al", "Al", "Al", "Al", "Al", "Al", "Al", "Al", "Al", "Al", "Al", "Al", "Al", "Al", "Al", "Al", "Al", "Al", "Al", "F", "F", "F", "F", "F", "F", "F", "F", "F", "F", "F", "F", "F", "F", "F", "F", "F", "F"], "positions": [[-1.628, 2.82, 2.0], [-1.628, 5.64, 2.0], [-4.071, 7.051, 2.0], [0.814, 1.41, 2.0], [0.814, 4.23, 2.0], [3.256, 0.0, 2.0], [3.256, 2.82, 2.0], [3.256, 5.64, 2.0], [0.814, 7.051, 2.0], [5.699, 1.41, 2.0], [5.699, 4.23, 2.0], [8.141, 0.0, 2.0], [-0.814, 1.41, 4.303], [-0.814, 4.23, 4.303], [-3.256, 5.64, 4.303], [1.628, 0.0, 4.303], [1.628, 2.82, 4.303], [-0.814, 7.051, 4.303], [4.071, 1.41, 4.303], [4.071, 4.23, 4.303], [1.628, 5.64, 4.303], [6.513, 0.0, 4.303], [6.513, 2.82, 4.303], [4.071, 7.051, 4.303], [-0.007, 0.0, 6.683], [-0.001, 2.808, 6.659], [2.43, 1.394, 6.631], [4.879, -0.011, 6.627], [4.877, 2.803, 6.668], [7.307, 1.406, 6.691], [-4.005, 7.076, 9.004], [0.888, 1.429, 9.091], [3.284, -0.003, 8.974], [0.777, 7.015, 8.981], [5.639, 1.358, 9.068], [8.055, -0.071, 9.004], [-9.91, 8.423, 13.613], [-0.862, 1.332, 11.119], [-7.476, 9.873, 13.323], [-4.856, 8.481, 13.406], [6.544, 2.837, 11.107], [-2.655, 9.768, 13.622], [-2.457, 4.241, 6.68], [-2.449, 7.038, 6.652], [-0.011, 5.622, 6.636], [2.44, 4.226, 6.645], [2.437, 7.024, 6.679], [4.862, 5.641, 6.701], [-6.455, 11.293, 8.987], [-1.574, 5.654, 9.088], [0.839, 4.227, 8.989], [-1.653, 11.254, 8.989], [3.201, 5.592, 9.123], [5.621, 4.194, 8.991], [-12.334, 12.597, 13.651], [-3.337, 5.586, 11.144], [-9.952, 14.077, 13.424], [-7.383, 12.756, 13.379], [4.178, 7.094, 11.171], [-4.925, 14.088, 13.649], [-5.684, 12.815, 12.631], [-6.393, 8.832, 14.326], [-4.385, 15.506, 14.627], [-8.961, 9.739, 14.405], [-6.936, 11.301, 14.321], [-10.825, 12.626, 12.666], [-3.4, 13.906, 12.691], [-4.557, 7.02, 14.444], [-11.384, 13.843, 14.539], [-11.859, 11.157, 14.654], [-8.414, 8.444, 12.599], [-12.956, 11.264, 12.629], [-5.592, 15.451, 12.651], [-1.171, 9.544, 12.587], [-8.895, 12.969, 14.355], [-11.359, 8.616, 14.647], [-6.512, 13.912, 14.493], [-13.823, 12.861, 14.654]], "held_atoms": [0, 1, 2, 3, 4, 5, 6, 7, 8, 9, 10, 11, 12, 13, 14, 15, 16, 17, 18, 19, 20, 21, 22, 23], "kicked_atoms": [59], "direction_of_the_kick": [0, 0, 1], "moves_of_over_0.2_Å_by_the_end_of_the_trial_at_14.42_eV": {"Al 36": [0.01, -0.52, 0.84], "Al 38": [-0.27, -0.03, 0.39], "Al 39": [0.2, -0.04, -0.07], "Al 40": [0.2, 0.05, 0.24], "Al 54": [-0.32, 0.21, 0.54], "Al 56": [0.22, -0.12, 0.14], "Al 57": [1.0, 0.13, 1.3], "Al 59": [-0.5, 0.16, 6.87], "F 60": [-0.42, -0.08, 0.39], "F 61": [0.16, 0.14, -0.19], "F 62": [-0.01, 0.22, 1.18], "F 63": [-0.25, 0.06, 0.35], "F 64": [-0.17, -0.07, 0.55], "F 65": [0.38, -0.11, 0.17], "F 66": [0.15, 0.13, 0.55], "F 67": [-0.25, 0.09, 0.04], "F 68": [0.31, -0.27, 0.12], "F 70": [-0.11, -0.24, 0.63], "F 71": [-0.45, 0.2, 0.43], "F 72": [-0.72, -0.38, 1.42], "F 73": [-0.39, 0.13, -0.24], "F 74": [0.69, 0.56, -0.17], "F 75": [0.1, 0.27, 0.08], "F 76": [-0.21, -0.43, 1.96], "F 77": [-0.46, -0.36, 0.44]}}, "run_times": ["r²SCAN relaxation in VASP (78 atoms): 654 s on 32 vCPUs (AMD EPYC).", "single point in VASP (r²SCAN), 6 runs (77 to 78 atoms): 227 to 3,728 s each on 32 vCPUs (AMD EPYC, Intel Xeon).", "single points of a free atom or molecule in VASP, in several spin states (r²SCAN) (1 atoms): 30 s on 16 vCPUs (AMD EPYC).", "a leg of a r²SCAN trajectory in VASP, 12 runs (78 atoms): 4,249 to 9,943 s each on 32 vCPUs (AMD EPYC, Intel Xeon).", "single points in VASP (r²SCAN, r²SCAN+rVV10, PBEsol, RPBE), 2 runs (77 to 78 atoms): 265 to 1,670 s each on 32 vCPUs (AMD EPYC).", "single points of a free atom or molecule in VASP, in several spin states (r²SCAN, r²SCAN+rVV10, PBEsol, RPBE) (1 atoms): 40 s on 16 vCPUs (AMD EPYC).", "r²SCAN single point in VASP, with Bader's charges by critic2 (78 atoms): 266 s on 32 vCPUs (AMD EPYC)."]}